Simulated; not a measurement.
{"formula": "Ga2S3", "space_group": "P6_1", "property": "point defect", "of": {"defect": "interstitial Ga"}, "method": {"name": "HSE06 supercell at one k-point, with the atoms held where r²SCAN left them after a search in PBEsol, and corrected for its size", "program": "VASP 6.6.1, with our DFT code for the band gap and the permittivities, and pydefect 0.10.1 for the correction", "known_error": "This sort of defect wasn't checked systematically, but donors' levels deeper than 0.1 eV were 0.3 eV from measured ones on average, and anion vacancies' 0.5 eV."}, "notes": ["Charges from +3 to −3 were calculated, in a supercell of 90 atoms whose images lie 11.2 Å apart. There, at one mean-value k-point, away from Γ, VASP relaxed 20 defect structures with PBEsol, and then, with r²SCAN, the best at each charge that the defect held. A relaxation stops, often at its first step in the second functional, once it is predicted to gain under 4 meV more in the first or 8 meV in the second, and that gain is counted. One that runs out of steps may have up to 50 meV left. The size correction (after Kumagai and Oba) uses a static permittivity of 8.5 to 10.9 by axis.", "Each charge's spin was chosen at a k-point that splits degenerate levels, and in PBEsol unless another came close there, so a higher one may be the true one. Only its likeliest places were calculated, so a lower one may have been missed. Only the nearest neighbours are listed, so longer bonds may be left out.", "The remaining notes are on the crystal's structure and ground state.", "The gap in r²SCAN is typically 20 to 30% too narrow, by our tests."], "caution": "Some of these results are doubtful; see the notes after them.", "structure": {"cell": {"a": 6.477, "c": 18.14}, "sites": [["Ga", "6a", 0.0055, 0.3316, 0], ["Ga", "6a", 0.0183, 0.364, 0.6636], ["S", "6a", 0.0014, 0.3457, 0.872], ["S", "6a", 0.0149, 0.3337, 0.5363], ["S", "6a", 0.0138, 0.6744, 0.7113]], "relaxed_in": "r²SCAN", "starting_structure": "a calculated one from the Materials Cloud three-dimensional crystals database, as copied in the data set Massive Atomic Diversity"}, "values": {"host_band_gap_eV": 2.93, "stable_charges": [3, 1, 0, -1], "transition_levels": [{"charges": "+3/+1", "above_valence_band_eV": 1.66, "below_conduction_band_eV": 1.27}, {"charges": "+1/0", "above_valence_band_eV": 2.0, "below_conduction_band_eV": 0.92}, {"charges": "0/-1", "above_valence_band_eV": 2.69, "below_conduction_band_eV": 0.24}]}, "ground_state": {"method": "r²SCAN", "program": "our DFT code", "energy_above_hull_meV_per_atom": 0, "magnetic_order": "none"}, "notes_on_the_results": {"notes": ["VASP then ran HSE06 on seven of the defect's structures and on the perfect cell, with the atoms held. Those are the states that were stable in r²SCAN or might become so, and the hybrid hasn't tested any other charge. The valence-band top is the perfect cell's highest level, moved by r²SCAN's step from its k-point to the true top, and the gap of 2.9 eV is HSE06's by our DFT code.", "As the Fermi level rises through the gap, the defect's charge goes from +3 to +1, then 0, then −1. (+3/+1) lies 1.66 eV above the valence-band top and 1.27 eV below the conduction-band bottom. It takes more than one electron at once (negative U), and there the charge +2 lies 0.16 eV higher. (+1/0) lies 2.00 eV above the valence-band top and 0.92 eV below the conduction-band bottom. (0/−1) lies 2.69 eV above the valence-band top and 0.24 eV below the conduction-band bottom.", "Counting from the valence-band top, the study from r²SCAN's energies, in the same gap, has (+3/+1) at 1.59 eV; (+1/0) at 1.95 eV; (0/−1) at 2.61 eV.", "At a charge of +3, it has 4 S at 2.27 to 2.38 Å, and one Ga atom has moved 1.1 Å away from it. At a charge of +1, it has 3 S at 2.39 to 2.57 Å and 2 Ga at 2.71 to 2.80 Å. At a charge of 0, with one unpaired electron and 46% of the atoms' spin on one Ga, it has 3 S at 2.26 to 2.36 Å and 1 Ga at 2.38 Å, and one S atom has moved 1.2 Å off its site. At a charge of −1, it has 2 S at 2.22 to 2.45 Å and 2 Ga at 2.37 to 2.49 Å, and one Ga atom has moved 1.4 Å towards it.", "HSE06 often makes so wide a gap too narrow, by a few tenths of an eV or, in the widest, by over 2 eV, so levels may lie further from one edge or both than is given, and one just inside the true gap may be missed."]}, "run_times": {"this_property": ["Our DFT code, r²SCAN single point (30 atoms, 32 k-points): 25 s on 4 vCPUs (AMD EPYC).", "Our DFT code, HSE06 single point with band energies (30 atoms, 32 k-points, bands at 2 k-points): 3.2 min on 32 vCPUs (AMD EPYC).", "Our DFT code, r²SCAN single point with band energies (30 atoms, 50 k-points, bands at 4 k-points): 13 s on 16 vCPUs (AMD EPYC).", "Our DFT code, r²SCAN DFPT Γ-point phonons, permittivity and Born charges with their ground state (30 atoms, 50 k-points, further k-points of its own for the field's response): 4.8 min on 16 vCPUs (AMD EPYC).", "pydefect, finite-size charge corrections, 31 runs: 2 to 3 s each on 4 vCPUs, summing to 69 s.", "Its runs, timed or not, include those on the perfect crystal, and the semilocal search for the defect's structures."]}}